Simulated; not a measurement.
{"formula": "MgGeF6", "space_group": "Fm-3m", "property": "Seebeck coefficient against doping and temperature", "of": {"carriers": "holes"}, "method": {"name": "Boltzmann equation at a constant relaxation time, on HSE06's bands with spin–orbit coupling, as our own script fitted them to its levels and r²SCAN's", "program": "The DFT code and BoltzTraP2 26.3.1", "known_error": "In our only tests with gaps over 1 eV in r²SCAN, on three oxides and TiCoSb, whose gaps reach 2.2 eV, it fell short of all 14 measured coefficients, typically by a third."}, "notes": ["BoltzTraP2 interpolated the bands from 64 k-points that symmetry leaves distinct, and misses further points near the edges by about 1 meV.", "Each mass is that of one parabolic band with as many holes and the same conductivity or Seebeck coefficient.", "While one sign of carrier conducts, the coefficient depends on how the relaxation time changes with energy, and not on its length. The second set of values has scattering in proportion to the density of states, which in doped crystals missed measurements by more, nearly always falling short, and sometimes had the wrong sign.", "Doping only moves the Fermi level in the static crystal's bands, which is crude at 10²¹ per cm³. Phonon drag and polarons are left out, and whether the crystal can be so doped or so heated isn't calculated.", "The remaining notes are on the crystal's structure and ground state.", "The gap of a halide in r²SCAN is typically 25 to 35% too narrow, by our tests."], "caution": "Some of these results are doubtful; see the notes after them.", "values": {"net_doping_per_cm3": [1e+18, 1e+19, 1e+20, 1e+21], "seebeck_coefficient_microvolt_per_K": {"300 K": [810, 612, 414, 217], "600 K": [865, 666, 468, 269], "900 K": [892, 694, 495, 296]}, "seebeck_coefficient_with_scattering_by_density_of_states_microvolt_per_K": {"300 K": [786, 588, 391, 202], "600 K": [851, 653, 454, 256], "900 K": [881, 683, 484, 286]}, "conductivity_over_relaxation_time_1e18_per_ohm_m_s": {"300 K": [0.0079, 0.079, 0.78, 7.8], "600 K": [0.0072, 0.072, 0.71, 7.1], "900 K": [0.0063, 0.063, 0.63, 6.2]}, "fermi_level_below_the_valence_band_top_eV": {"300 K": [-0.18, -0.12, -0.06, 0.01], "600 K": [-0.41, -0.29, -0.17, -0.05], "900 K": [-0.66, -0.48, -0.3, -0.12]}, "conductivity_mass_in_electron_masses": {"300 K": [3.6, 3.6, 3.6, 3.6], "600 K": [3.9, 3.9, 3.9, 4.0], "900 K": [4.5, 4.5, 4.5, 4.6]}, "seebeck_mass_in_electron_masses": {"300 K": [12, 12, 12, 11], "600 K": [8.9, 8.9, 8.8, 8.6], "900 K": [7.3, 7.3, 7.3, 7.1]}, "highest_power_factor_over_relaxation_time_1e10_W_per_m_K2_s": {"300 K": 37, "600 K": 51, "900 K": 54}, "doping_at_that_power_factor_per_cm3": {"300 K": 1e+21, "600 K": 1e+21, "900 K": 1e+21}, "seebeck_coefficient_at_that_power_factor_microvolt_per_K": {"300 K": 217, "600 K": 269, "900 K": 296}, "gap_of_these_bands_eV": 8.36}, "structure": {"cell": {"a": 7.533}, "sites": [["Mg", "4a", 0, 0, 0], ["Ge", "4b", 0.5, 0.5, 0.5], ["F", "24e", 0.262, 0, 0]], "relaxed_in": "r²SCAN", "starting_structure": "a calculated one from the Open Quantum Materials Database"}, "ground_state": {"method": "r²SCAN", "program": "dft", "energy_above_hull_meV_per_atom": 14, "magnetic_order": "none"}, "notes_on_the_results": {"notes": ["The bands are r²SCAN's, corrected by a fit to HSE06's own levels at 47 k-points. Near the edges the fit misses a point that is left out of it by about 2 meV, on average.", "The bands have a gap of 8.36 eV, against a gap of 6.86 eV in r²SCAN with spin–orbit coupling.", "Within 0.3 eV of their top, the valence bands have maxima at Γ (one valley, shared by 2 bands) and at Γ (one valley, 0.04 eV lower).", "The highest power factor is sought among the dopings of 10¹⁷ to 10²¹ per cm³ that give the coefficient the carriers' own sign, and leave the Fermi level within 0.5 eV of the gap. At 300, 600 and 900 K it is still rising at one of those limits.", "The remaining notes are on the crystal's structure and ground state.", "The crystal lies 14 meV per atom above another structure of this formula, one built by analogy with a form of MgSnF₆, in space group R-3."]}, "run_times": {"this_property": ["r²SCAN+SOC single point with band energies, 4 runs (8 atoms, 5×5×5 k-mesh): from 7 s (bands at 7 k-points) to 10 s (bands at 3 k-points) on 4 vCPUs (Intel Xeon), summing to 35 s.", "r²SCAN+SOC single point with band energies (8 atoms, 5×5×5 k-mesh, bands at 62 k-points): 5 s on 16 vCPUs (AMD EPYC).", "Gaussian-process model of a hybrid's correction to the bands, 3 runs: 1 to 2 s each on 4 vCPUs (AMD EPYC), summing to 5 s.", "HSE06+SOC single point with band energies, 2 runs (8 atoms, 4×4×4 k-mesh, light settings): 45 s (bands at 22 k-points) and 80 s (bands at 17 k-points) on 16 vCPUs (Intel Xeon).", "BoltzTraP2, band interpolation and Boltzmann transport (8 atoms, 10 bands, 64 irreducible k-points): 7 s on 4 vCPUs (AMD EPYC).", "BoltzTraP2, band interpolation and search for valleys (8 atoms, 10 bands, 64 irreducible k-points): 3 s on 4 vCPUs (Intel Xeon).", "Together these used 38 vCPU-minutes."]}}